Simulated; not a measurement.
{"formula": "CaMgSn", "space_group": "Pnma", "property": "electric field gradients and quadrupole couplings", "method": {"name": "r²SCAN", "program": "dft", "known_error": "In our tests on 74 crystals, 83 quadrupole couplings of various elements lay typically 10% from the measured ones, and within 25% four times in five, though small ones can be far off."}, "notes": ["The gradients are for atoms at rest. Vzz is the tensor's principal value of largest size. A coupling is the size of eQVzz/h, for the isotope's tabulated quadrupole moment Q (Stone, IAEA, INDC(NDS)-0833, 2021).", "Spin–orbit coupling is left out, which can move the gradients at and beside Sn. In our tests it moved some heavy elements' by next to nothing, and Bi's in Bi₂Se₃ by over half."], "caution": "Some of these results are doubtful; see the notes after them.", "structure": {"cell": {"a": 7.871, "b": 4.695, "c": 8.745}, "sites": [["Ca", "4c", 0.0188, 0.25, 0.1837], ["Mg", "4c", 0.1432, 0.25, 0.5635], ["Sn", "4c", 0.2664, 0.25, 0.8849]], "relaxed_in": "r²SCAN", "starting_structure": "a measured one from the Crystallography Open Database"}, "values": {"sites": {"Ca": {"Vzz_1e21_V_per_m2": 0.92, "asymmetry": 0.26, "isotope": "43Ca", "quadrupole_coupling_size_MHz": 0.911, "highest_NQR_line_MHz": 0.194}, "Mg": {"Vzz_1e21_V_per_m2": 0.44, "asymmetry": 0.59, "Vzz_axis": "at 88° to its shortest bond (to Sn)", "isotope": "25Mg", "quadrupole_coupling_size_MHz": 2.13, "highest_NQR_line_MHz": 0.604}, "Sn": {"Vzz_1e21_V_per_m2": 7.63, "asymmetry": 0.23}}}, "ground_state": {"method": "r²SCAN", "program": "dft", "energy_above_hull_meV_per_atom": 0, "magnetic_order": "none"}, "notes_on_the_results": {"notes": ["At Ca and Sn, a coarser mesh of k-points may change the gradient by up to a quarter, or by 0.04 × 10²¹ V/m² where it is small.", "The remaining notes are on the crystal's structure and ground state.", "Learned potentials relaxed some other structures of this formula and put them higher, and DFT didn't calculate them, so one may still be lower.", "The ground state's bands, in r²SCAN, touch or overlap only slightly, and that functional can close a real gap."]}, "run_times": {"this_property": ["r²SCAN single point with electric field gradients, 2 runs (12 atoms): 10 s (300 k-points) and 13 s (600 k-points) on 16 vCPUs (AMD EPYC)."]}}